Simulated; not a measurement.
{"formula": "NbRuP", "space_group": "Pnma", "property": "relaxed structure and formation energy", "method": {"name": "r²SCAN", "program": "dft", "known_error": "On compounds other than oxides and halides in our tests, it missed measured formation enthalpies by 0.06 eV per atom and volumes by 1.6% on average. Its competing phases and elements may have used any of our builds. Put on one zero, their energies agreed within 0.13 meV per atom in nine of ten, but about one magnetic run in fifty ended in another state."}, "notes": ["A learned potential took the relaxation's first steps, and DFT finished it. No distortion of lower symmetry was looked for, except any that an order of spins or orbitals brings, so the crystal may be unstable against one.", "The hull is built from a list of measured and predicted phases of these elements, in the same method. Most of those were relaxed by a learned potential and then loosely by DFT, which in a few left the potential's cell as it was.", "In our tests the cohesive energies of 22 transition metals missed by 0.4 eV per atom on average, and a compound carries its elements' errors in proportion.", "The states at the Fermi level are averaged over about 0.1 eV.", "The formation energy is relative to bcc Nb, hcp Ru and black P (measured enthalpies usually start from red P or else from white P, which lies higher).", "Our list of phases has no other structure of this formula, so none was compared."], "structure": {"cell": {"a": 6.344, "b": 3.718, "c": 7.166}, "sites": [["Nb", "4c", 0.0241, 0.25, 0.172], ["Ru", "4c", 0.1449, 0.25, 0.5625], ["P", "4c", 0.27, 0.25, 0.8758]], "relaxed_in": "r²SCAN", "before_relaxation": {"source": "a calculated one from the Materials Project", "space_group": "Pnma", "cell": {"a": 6.365, "b": 3.726, "c": 7.181}, "sites": [["Nb", "4c", 0.024, 0.25, 0.1719], ["Ru", "4c", 0.1446, 0.25, 0.5624], ["P", "4c", 0.2708, 0.25, 0.876]]}}, "values": {"formation_energy_eV_per_atom": -0.928, "energy_above_hull_meV_per_atom": 0, "cohesive_energy_eV_per_atom": 6.3, "band_gap_eV": 0.0, "states_at_fermi_level_per_eV_per_atom": 0.22, "unenhanced_sommerfeld_coefficient_mJ_per_K2_per_mol_of_atoms": 0.53, "density_g_per_cm3": 8.84, "volume_Å3_per_atom": 14.09, "magnetic_order": "none", "dimensions_of_bonding": 3, "is_polar": false, "nearest_neighbours_Å": {"Ru–P": 2.35, "Nb–P": 2.63}, "neighbours": {"Nb": "5 P (1 at 2.63, 2 at 2.66 and 2 at 2.70 Å), 6 Ru at 2.87 to 2.93 Å and 4 Nb (2 at 3.10 and 2 at 3.36 Å)", "Ru": "4 P (2 at 2.35, 1 at 2.38 and 1 at 2.42 Å), 2 Ru at 2.76 Å and 6 Nb at 2.87 to 2.93 Å [RuP₄ tetrahedron, angles 99 to 117°]", "P": "4 Ru (2 at 2.35, 1 at 2.38 and 1 at 2.42 Å) and 5 Nb (1 at 2.63, 2 at 2.66 and 2 at 2.70 Å)"}, "lowest_mixture_of_other_formulas": [{"formula": "NbRu3P2", "space_group": "Pmc2_1", "share_of_atoms": 0.613, "formation_energy_eV_per_atom": -0.692, "structure_is_by_analogy": true}, {"formula": "Nb5P3", "space_group": "Pnma", "share_of_atoms": 0.344, "formation_energy_eV_per_atom": -0.985, "structure_is_from": "the Materials Project"}, {"formula": "Nb3Ru5", "space_group": "Pbam", "share_of_atoms": 0.043, "formation_energy_eV_per_atom": -0.292, "structure_is_from": "our own calculations"}], "energy_above_that_mixture_meV_per_atom": -153}, "notes_on_the_results": {"notes": ["Through its 5 P, Nb shares edges with 6 Nb and 6 Ru, and corners with 8 Nb (Nb–P–Nb 136 to 139°) and 8 Ru. Through its 4 P, Ru shares edges with 6 Nb and 2 Ru, and corners with 8 Nb and 8 Ru (Ru–P–Ru 104 to 128°).", "The relaxed crystal is itself among the listed phases, one from the Materials Project, and the Materials Project or the COD lists a sample in its space group.", "No lower state came from starting with parallel spins.", "It has no gap, as the valence and conduction bands overlap, by at least 0.40 eV."]}, "run_times": {"relaxation_and_ground_state": ["r²SCAN single point, 4 runs (12 atoms): from 8 s (200 k-points, light settings) to 16 s (200 k-points, spin-polarised, light settings) on 4 vCPUs (AMD EPYC), summing to 51 s.", "r²SCAN single point (12 atoms, 540 k-points): 9 s on 16 vCPUs (AMD EPYC).", "r²SCAN relaxation (12 atoms, 224 k-points, 6 steps): 9 s on 16 vCPUs (AMD EPYC).", "r²SCAN single point with band energies, 2 runs (12 atoms, 270 k-points): 11 s (bands at 246 k-points) and 18 s (bands at 719 k-points) on 16 vCPUs (AMD EPYC).", "r²SCAN single point with band energies, 2 runs (12 atoms, 270 k-points): 15 s (bands at 30 k-points) and 16 s (bands at 40 k-points) on 4 vCPUs (AMD EPYC).", "Together these used 18 vCPU-minutes."]}}